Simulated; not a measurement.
{"formula": "Sc4CuZn", "space_group": "P4/mmm", "property": "electric field gradients and quadrupole couplings", "method": {"name": "r²SCAN", "program": "dft", "known_error": "In our tests on 74 crystals, none a known magnet or with a U, 83 quadrupole couplings lay typically 10% from the measured ones, but small ones can be far off, and in four salts with nearly degenerate d orbitals Fe's Mössbauer splittings were mostly 1.6 to 3 times too large."}, "notes": ["The gradients are for atoms at rest. Vzz is the tensor's principal value of largest size. A coupling is the size of eQVzz/h, for the isotope's tabulated quadrupole moment Q (Stone, IAEA, INDC(NDS)-0833, 2021). A site's number counts its element's sites in the structure's order.", "The gradients are those of the magnetic state, whose order, uneven filling of the orbitals or slight distortion can give a site a gradient or an asymmetry that the structure's symmetry forbids. Where it makes a site's atoms differ, the largest is given. An NQR line leaves out the hyperfine field of that order, which would split it.", "The remaining notes are on the crystal's structure and ground state.", "r²SCAN can give a metal moments that are too large, or that the real one lacks, and can choose the wrong order."], "caution": "Some of these results are doubtful; see the notes after them.", "structure": {"cell": {"a": 3.271, "c": 11.327}, "sites": [["Sc", "2g", 0, 0, 0.3471], ["Sc", "2h", 0.5, 0.5, 0.1411], ["Cu", "1a", 0, 0, 0], ["Zn", "1d", 0.5, 0.5, 0.5]], "relaxed_in": "r²SCAN", "starting_structure": "a calculated one from the Alexandria database"}, "values": {"sites": {"Sc1": {"Vzz_1e21_V_per_m2": -0.06, "asymmetry": 0.0, "isotope": "45Sc", "quadrupole_coupling_size_MHz": 0.303, "highest_NQR_line_MHz": 0.065}, "Sc2": {"Vzz_1e21_V_per_m2": 0.1, "asymmetry": 0.0, "isotope": "45Sc", "quadrupole_coupling_size_MHz": 0.515, "highest_NQR_line_MHz": 0.11}, "Cu": {"Vzz_1e21_V_per_m2": -0.57, "asymmetry": 0.0, "Vzz_axis": "along c", "isotope": "63Cu", "quadrupole_coupling_size_MHz": 3.04, "highest_NQR_line_MHz": 1.52}, "Zn": {"Vzz_1e21_V_per_m2": -1.4, "asymmetry": 0.0, "isotope": "67Zn", "quadrupole_coupling_size_MHz": 4.13, "highest_NQR_line_MHz": 1.24}}}, "ground_state": {"method": "r²SCAN", "program": "dft", "energy_above_hull_meV_per_atom": 59, "magnetic_order": "ferromagnetic", "kind_of_order_is_decided_in_this_method": false}, "notes_on_the_results": {"notes": ["By Löwdin's projections, Cu's d orbitals hold 9.70 electrons, and dxy + dx²−y² − (dxz + dyz)/2 − dz² is 0.00, with z along the axis of Vzz. These counts move charge from anions to cations, so they compare only between sites with like neighbours, and to about 0.03 electron. A positive imbalance makes Vzz more positive, but uneven p orbitals, which aren't counted, often outweigh it.", "At Sc1, Sc2 and Zn, a coarser mesh of k-points may change the gradient by up to a quarter, or by 0.04 × 10²¹ V/m² where it is small.", "The remaining notes are on the crystal's structure and ground state.", "The magnetic order is undecided, since the lowest states are too close to rank with confidence."]}, "run_times": {"this_property": ["r²SCAN single point with electric field gradients, 2 runs (6 atoms, spin-polarised): 28 s (1,536 k-points) and 57 s (3,240 k-points) on 16 vCPUs (AMD EPYC).", "r²SCAN single point (6 atoms, 1,024 k-points, spin-polarised): 79 s on 4 vCPUs (AMD EPYC).", "Together these used 28 vCPU-minutes."]}}